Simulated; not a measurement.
{"formula": "HfZrO4", "space_group": "P-1", "property": "a dopant's or impurity's charge states, levels and formation energy", "of": {"defect": "Na on Hf's site"}, "series": ["Guests on Hf's site in HfZrO4 (P-1)", "Na on Hf's site in different crystals"], "results": {"r²SCAN": {"method": {"name": "r²SCAN supercell at one k-point, searched from several starting structures in PBEsol, corrected for its size, and set against HSE06's band edges, with the energies of the states that are stable or nearly so from a larger supercell of 144 atoms", "program": "VASP 6.6.1 for the supercells and the alignment of the band edges, and our DFT code for the host's permittivities, gap in HSE06 and competing phases, with our own scripts for the search, the relaxations and the size correction", "known_error": "As it's run here, against 16 measured levels of s and p elements on a site (12 in Si or Ge), this method was 0.09 eV off on average, or 7% of the gap (34% at worst), where guessing mid-gap is 31% off. That passed our mark. It gave no value for 2 more. The tests of the method as it's run here weren't blind: the calculation, and our rules for which values count, were refined after results on those cases had been seen, though nothing was fitted to them. Localised holes have come out as much as 0.8 eV too deep, which for Zn in Ga₂O₃ was 108% of the measured depth. Formation energies were checked only for 8 interstitial 3d metals in Si, and were 0.43 eV (16%) from measured ones on average, and mostly too low.", "formation_energies": "They are VASP's, all lowered by 0.12 eV, which is our DFT code's difference from it on single points at a charge of −3, each with its own elements. That is because VASP's PAW files here are lighter."}, "values": {"host_band_gap_in_HSE06_eV": 5.38, "stable_charges": null, "transition_levels": [{"charges": "0/-1", "above_valence_band_eV": null, "below_conduction_band_eV": null}, {"charges": "-1/-2", "rests_on": "the carrier's orbital in the distorted cell without it, which avoids self-interaction", "above_valence_band_eV": 1.44}, {"charges": "-2/-3", "rests_on": "the carrier's orbital in the distorted cell without it, which avoids self-interaction", "above_valence_band_eV": 1.53, "below_conduction_band_eV": 3.85, "kind": "hole localised at the defect"}], "formation_energy_with_fermi_level_at_valence_band_top_eV": {"0": null, "-1": 5.99, "-2": 7.43, "-3": 8.95}, "formation_energy_with_fermi_level_in_mid_gap_eV": 0.89, "growth_for_these_energies": {"favours_the_defect": "most", "chemical_potentials_from_elements_at_0_K_eV": {"Na": -2.29, "Hf": -9.21}, "in_equilibrium_with": ["O₂ gas at 1000 K and 1 bar", "solid Na₂HfO₃ (structure by analogy)", "solid HfO₂ from the Materials Project"]}, "unpaired_electrons": {"-1": 0, "-2": 1, "-3": 0}, "capture_of_a_carrier": {"charge_before": -2, "captures": "electron", "zero_phonon_line_eV": 3.85, "relaxation_energy_eV": 1.41, "mean_phonon_energy_meV": 59, "huang_rhys_factor": 24.1, "classical_barrier_to_nonradiative_capture_eV": 1.05, "emission_peak_if_radiative_eV": 2.44, "emission_width_at_300_K_eV": 0.75}}, "bader_charges": {"method": "Bader's partition of r²SCAN's density in our DFT code, on VASP's structures and spins, in units of e. They are usually much smaller than formal charges.", "by_the_cell's_charge": {"+1": {"guest": 0.86, "atom_that_it_replaces": 2.73, "nearest_neighbours": [{"element": "O", "count": 5, "mean_charge": -1.12, "in_the_perfect_crystal": -1.37}]}, "−1": {"guest": 0.87, "atom_that_it_replaces": 2.73, "nearest_neighbours": [{"element": "O", "count": 7, "mean_charge": -1.17, "in_the_perfect_crystal": -1.36}]}, "−3": {"guest": 0.87, "atom_that_it_replaces": 2.73, "nearest_neighbours": [{"element": "O", "count": 7, "mean_charge": -1.33, "in_the_perfect_crystal": -1.36}]}}}, "second_code": {"method": "Our DFT code repeated the stable states in r²SCAN as single points on VASP's structures and spins, with its own PAW files and its own energies of the elements. It then searched each for a lower electronic state, with the spin free and the atoms held. The structures, the band edges, any change in a larger supercell and any hydrogen-like estimate are taken from the first calculation, so those aren't checked. For a localised carrier only the closed shell at its structure was repeated, since its energy is taken from that.", "levels_above_valence_band": {"(−1/−2)": {"VASP_eV": 1.44, "dft_eV": 1.49, "difference_as_percent_of_the_gap": 1.1}, "(−2/−3)": {"VASP_eV": 1.53, "dft_eV": 1.52, "difference_as_percent_of_the_gap": -0.1}}, "formation_energy_from_the_elements_in_mid_gap": {"VASP_eV": 7.93, "dft_eV": 7.81, "difference_as_percent": -1.5}, "search_by_charge": {"+1": "It found no state more than 0.05 eV lower.", "−1": "It found no state more than 0.05 eV lower.", "−3": "It found no state more than 0.05 eV lower."}}}, "HSE06": {"method": {"name": "HSE06 supercell at one k-point, with the atoms relaxed from where r²SCAN left them after a search in PBEsol, and from its own state with a further hole, and corrected for its size, with r²SCAN's changes of energy in a larger supercell of 144 atoms", "program": "Our DFT code, after the semilocal runs in VASP 6.6.1, with our own scripts for the search, the relaxations and the size correction", "known_error": "As it's run here, against 18 measured levels of s and p elements on a site (13 in Si or Ge), this method was 0.08 eV off on average, or 9% of the gap (36% at worst), and mostly too high, where guessing mid-gap is 32% off. That passed our mark. The tests of the method as it's run here weren't blind: the calculation, and our rules for which values count, were refined after results on those cases had been seen, though nothing was fitted to them. It usually binds a localised hole less deeply than the study in r²SCAN does."}, "values": {"host_band_gap_eV": 5.45, "stable_charges": [1, 0, -1, -3], "transition_levels": [{"charges": "+1/0", "above_valence_band_eV": 0.77, "below_conduction_band_eV": 4.68}, {"charges": "0/-1", "above_valence_band_eV": 1.46, "below_conduction_band_eV": 3.99}, {"charges": "-1/-3", "above_valence_band_eV": 1.66, "below_conduction_band_eV": 3.79}], "further_charges_may_be_stable": true}}, "DD-RSH-CAM": {"method": {"name": "DD-RSH-CAM supercell at one k-point, with the atoms relaxed from where r²SCAN left them after a search in PBEsol, and from its own state with a further hole, and corrected for its size, with r²SCAN's changes of energy in a larger supercell of 144 atoms", "program": "Our DFT code, after the semilocal runs in VASP 6.6.1, with our own scripts for the search, the relaxations and the size correction", "known_error": "As it's run here, against 16 measured levels of s and p elements on a site (13 in Si or Ge), this method was 0.10 eV off on average, or 10% of the gap (42% at worst), and mostly too high, where guessing mid-gap is 31% off. That passed our mark. It gave no value for 2 more. The tests of the method as it's run here weren't blind: the calculation, and our rules for which values count, were refined after results on those cases had been seen, though nothing was fitted to them. Localised holes have come out over 1 eV too deep, which for Li in MgO is over 150% of the measured depth."}, "values": {"host_band_gap_eV": 6.53, "stable_charges": [1, 0, -1, -3], "transition_levels": [{"charges": "+1/0", "above_valence_band_eV": 1.5, "below_conduction_band_eV": 5.03}, {"charges": "0/-1", "above_valence_band_eV": 2.26, "below_conduction_band_eV": 4.27}, {"charges": "-1/-3", "above_valence_band_eV": 2.36, "below_conduction_band_eV": 4.17}], "further_charges_may_be_stable": true}}}, "formation_energy_from_the_elements_in_mid_gap": {"about": "The guest comes from its element at 0 K, and any atom that it replaces returns to its own, so no compound limits their chemical potentials. The Fermi level is in the middle of HSE06's gap, and each method has its own lowest charge there. The elements have r²SCAN's structures and magnetic orders in each method, but for weak moments and moves worth under 0.05 eV, and any change that r²SCAN found in a larger supercell is added in each, unless the notes on HSE06 say otherwise. Unless it's noted otherwise, the r²SCAN and rev-vdW-DF2 values are VASP's, shifted by our DFT code's difference from it on single points in r²SCAN. The HSE06 value comes from the same code and supercells as its levels, with no dispersion forces. The rev-vdW-DF2 value comes from single points in VASP on r²SCAN's structures and spins, at each charge within 0.5 eV of the lowest in r²SCAN. HSE06's and rev-vdW-DF2's formation energies haven't been checked against measurements. HSE06's value rests on elemental Hf, and a hybrid is poorly suited to a metal with partly filled d bands.", "r²SCAN": {"program": "VASP, shifted towards our DFT code", "charge": -3, "energy_eV": 7.81}, "HSE06": {"program": "our DFT code", "charge": -3, "energy_eV": 8.01, "by_charge_with_fermi_level_at_valence_band_top_eV": {"+1": 10.64, "0": 11.41, "−1": 12.87, "−3": 16.18}}, "rev-vdW-DF2": {"program": "VASP, shifted towards our DFT code", "charge": -3, "energy_eV": 7.34}, "agreement": {"on_the_sign": "they agree", "spread_eV": 0.67, "spread_as_percent_of_the_mean_size": 9}}, "explaining_quantities": {"about": "These are for the first supercell, and the charges that came out stable, except those whose energy is only an estimate. Each functional relaxes from the last one's structure, and stops once it's predicted to gain under 8 meV more (16 in r²SCAN, after its first step), so distances may be a few hundredths of an Å off its own minimum, or still the last one's. One k-point can split bonds that should be equal, by as much as 6% for a soft centre in a narrow gap, and so a splitting of that size doesn't show a real distortion. A guest's move off its site may be false too. Orbitals are Kohn–Sham ones at the supercell's one k-point, which misses the band edges, and count from that functional's own valence-band top with no correction for the cell's charge, so they aren't transition levels. The nearest atoms needn't all be bonded.", "host_band_edges_on_r²SCAN's_structure_with_the_mean_potentials_aligned": {"r²SCAN": {"valence_band_top_eV": 0.0, "conduction_band_bottom_eV": 4.29}, "HSE06": {"valence_band_top_eV": -0.7, "conduction_band_bottom_eV": 4.68}}, "host_static_permittivity_in_r²SCAN_principal_values": [15.5, 19.6, 21.4], "r²SCAN": {"moments_and_shares": "within VASP's atomic spheres", "nearest_atoms_of_the_replaced_atom_Å": {"O": [2.04, 2.05, 2.13, 2.14, 2.15, 2.23, 2.25]}, "by_charge": {"+1": {"is_settled": false, "nearest_atoms_Å": {"O": [2.05, 2.1, 2.15, 2.16, 2.17, 2.51, 2.56]}, "guest_off_its_site_Å": 0.68, "largest_move_of_a_host_atom_Å": 1.39, "the_cell's_moment_μB": 0, "highest_filled_orbital": {"eV": -0.08, "percent_on_the_guest": 0}, "lowest_empty_orbital": {"eV": 3.12, "percent_on_the_guest": 0}}, "-1": {"is_settled": false, "nearest_atoms_Å": {"O": [2.2, 2.2, 2.29, 2.3, 2.32, 2.37, 2.44]}, "guest_off_its_site_Å": 0.16, "largest_move_of_a_host_atom_Å": 1.38, "the_cell's_moment_μB": 0, "highest_filled_orbital": {"eV": 0.21, "percent_on_the_guest": 0}, "lowest_empty_orbital": {"eV": 3.92, "percent_on_the_guest": 0}}, "-2": {"is_settled": false, "nearest_atoms_Å": {"O": [2.2, 2.26, 2.31, 2.31, 2.33, 2.37, 2.46]}, "guest_off_its_site_Å": 0.06, "largest_move_of_a_host_atom_Å": 0.35, "percent_of_the_trapped_carrier_on_the_guest": 1}, "-3": {"is_settled": false, "nearest_atoms_Å": {"O": [2.19, 2.2, 2.27, 2.34, 2.34, 2.37, 2.47]}, "guest_off_its_site_Å": 0.07, "largest_move_of_a_host_atom_Å": 0.2, "the_cell's_moment_μB": 0, "highest_filled_orbital": {"eV": 0.04, "percent_on_the_guest": 0}, "lowest_empty_orbital": {"eV": 4.55, "percent_on_the_guest": 0}}}}, "HSE06": {"moments_and_shares": "Hirshfeld's and Voronoi's, in our DFT code", "nearest_atoms_of_the_replaced_atom_Å": {"O": [2.05, 2.06, 2.14, 2.14, 2.16, 2.24, 2.25]}, "by_charge": {"+1": {"nearest_atoms_Å": {"O": [2.05, 2.1, 2.15, 2.17, 2.18, 2.5, 2.53]}, "guest_off_its_site_Å": 0.67, "largest_move_of_a_host_atom_Å": 1.45, "the_cell's_moment_μB": 0, "highest_filled_orbital": {"eV": -0.07, "percent_on_the_guest": 0}, "lowest_empty_orbital": {"eV": 5.26, "percent_on_the_guest": 0}}, "0": {"nearest_atoms_Å": {"O": [2.15, 2.2, 2.26, 2.3, 2.35, 2.41, 2.42]}, "guest_off_its_site_Å": 0.27, "largest_move_of_a_host_atom_Å": 1.14, "the_cell's_moment_μB": 1, "moment_on_the_guest_μB": 0.01, "highest_filled_orbital": {"eV": -0.04, "percent_on_the_guest": 0}, "lowest_empty_orbital": {"eV": 2.51, "percent_on_the_guest": 1}}, "-1": {"nearest_atoms_Å": {"O": [2.2, 2.21, 2.3, 2.3, 2.33, 2.38, 2.45]}, "guest_off_its_site_Å": 0.17, "largest_move_of_a_host_atom_Å": 1.39, "the_cell's_moment_μB": 0, "highest_filled_orbital": {"eV": 0.23, "percent_on_the_guest": 1}, "lowest_empty_orbital": {"eV": 5.38, "percent_on_the_guest": 0}}, "-3": {"nearest_atoms_Å": {"O": [2.19, 2.21, 2.28, 2.34, 2.35, 2.38, 2.47]}, "guest_off_its_site_Å": 0.07, "largest_move_of_a_host_atom_Å": 0.19, "the_cell's_moment_μB": 0, "highest_filled_orbital": {"eV": 0.06, "percent_on_the_guest": 0}, "lowest_empty_orbital": {"eV": 5.72, "percent_on_the_guest": 0}}}}, "DD-RSH-CAM": {"moments_and_shares": "Hirshfeld's and Voronoi's, in our DFT code", "nearest_atoms_of_the_replaced_atom_Å": {"O": [2.05, 2.06, 2.13, 2.14, 2.15, 2.26, 2.26]}, "by_charge": {"+1": {"nearest_atoms_Å": {"O": [2.04, 2.11, 2.16, 2.16, 2.19, 2.5, 2.56]}, "guest_off_its_site_Å": 0.65, "largest_move_of_a_host_atom_Å": 1.49, "the_cell's_moment_μB": 0, "highest_filled_orbital": {"eV": -0.07, "percent_on_the_guest": 0}, "lowest_empty_orbital": {"eV": 6.51, "percent_on_the_guest": 0}}, "0": {"nearest_atoms_Å": {"O": [2.15, 2.2, 2.26, 2.29, 2.37, 2.42, 2.43]}, "guest_off_its_site_Å": 0.29, "largest_move_of_a_host_atom_Å": 1.17, "the_cell's_moment_μB": 1, "moment_on_the_guest_μB": 0.01, "highest_filled_orbital": {"eV": -0.05, "percent_on_the_guest": 0}, "lowest_empty_orbital": {"eV": 4.02, "percent_on_the_guest": 2}}, "-1": {"nearest_atoms_Å": {"O": [2.21, 2.21, 2.28, 2.3, 2.34, 2.39, 2.44]}, "guest_off_its_site_Å": 0.18, "largest_move_of_a_host_atom_Å": 1.39, "the_cell's_moment_μB": 0, "highest_filled_orbital": {"eV": 0.19, "percent_on_the_guest": 1}, "lowest_empty_orbital": {"eV": 6.47, "percent_on_the_guest": 0}}, "-3": {"nearest_atoms_Å": {"O": [2.2, 2.22, 2.29, 2.34, 2.38, 2.38, 2.48]}, "guest_off_its_site_Å": 0.07, "largest_move_of_a_host_atom_Å": 0.2, "the_cell's_moment_μB": 0, "highest_filled_orbital": {"eV": 0.05, "percent_on_the_guest": 0}, "lowest_empty_orbital": {"eV": 6.8, "percent_on_the_guest": 0}}}}}, "structure": {"host": {"relaxed_in": "r²SCAN", "relaxed_by": "our DFT code", "cell": {"a": 5.133, "b": 5.204, "c": 5.312, "alpha": 89.89, "beta": 80.57, "gamma": 89.85}, "sites": [["Hf", "2i", 0.2229, 0.4587, 0.2084], ["Zr", "2i", 0.2246, 0.0427, 0.7095], ["O", "2i", 0.0505, 0.7554, 0.9784], ["O", "2i", 0.052, 0.7403, 0.4782], ["O", "2i", 0.4289, 0.167, 0.3435], ["O", "2i", 0.4318, 0.3345, 0.8447]], "starting_structure": "an ordered model of a disordered alloy, made by putting other elements into a structure from the Materials Project or the Crystallography Open Database and relaxing it with the learned potential PET-OMat"}, "defect_in_r²SCAN": {"supercell_vectors_Å": [[-6.006, 5.199, -5.218], [-6.042, -5.209, -5.214], [-3.35, 0.023, 10.493]], "the_16_nearest_atoms_from_the_guest_by_charge_Å": {"+1, not settled": [["O", 1.96, -0.35, -0.48], ["O", -0.09, 1.5, 1.46], ["O", -1.11, -1.34, -1.26], ["O", -0.55, -1.24, 1.68], ["O", -0.6, 1.56, -1.38], ["O", 1.98, -1.5, 0.36], ["O", 1.56, -0.76, -1.88], ["Zr", -1.55, 2.51, 0.33], ["O", -2.81, 1.01, -0.42], ["Hf", -2.07, 0.37, -2.28], ["Zr", -1.56, -2.68, 0.32], ["Hf", -1.08, 0.35, 2.97], ["Zr", 0.14, -2.33, -2.67], ["Zr", 1.03, -2.26, 2.56], ["O", -2.39, 1.73, 2.21], ["O", -3.3, -1.56, 0.66]], "-1, not settled": [["O", -0.7, 1.43, 1.51], ["O", 1.98, 0.91, -0.33], ["O", 1.01, -1.94, -0.68], ["O", 0.99, -0.98, -1.83], ["O", -1.21, 1.46, -1.33], ["O", -1.05, -1.27, 1.71], ["O", -1.72, -1.31, -1.14], ["Zr", -2.17, 2.4, 0.38], ["Hf", 2.62, 0.34, -2.16], ["Zr", -2.13, -2.7, 0.37], ["Hf", -1.7, 0.29, 3.01], ["Hf", -2.66, 0.28, -2.24], ["Zr", -0.45, -2.35, -2.54], ["O", 1.28, 1.67, -2.94], ["Zr", 0.38, -2.36, 2.72], ["O", -3.47, 0.98, -0.38]], "-2, not settled": [["O", 1.18, -1.71, 0.73], ["O", -0.69, 1.49, 1.55], ["O", 2.08, 0.96, -0.29], ["O", 0.78, -0.69, -2.07], ["O", -1.18, 1.59, -1.23], ["O", -1.71, -1.25, -1.07], ["O", -1.24, -1.18, 1.77], ["Hf", 2.45, 0.31, -2.25], ["Zr", -2.17, 2.51, 0.46], ["Hf", -2.62, 0.37, -2.12], ["Zr", -0.42, -2.18, -2.57], ["Zr", -2.17, -2.59, 0.44], ["Zr", 0.47, -2.19, 2.58], ["Hf", -1.73, 0.37, 3.05], ["O", -3.42, 1.0, -0.23], ["O", 1.33, 1.9, -2.87]], "-3, not settled": [["O", 1.88, 1.06, -0.33], ["O", 1.19, -1.69, 0.75], ["O", -0.7, 1.5, 1.56], ["O", -1.2, 1.58, -1.24], ["O", 0.81, -0.76, -2.06], ["O", -1.71, -1.25, -1.07], ["O", -1.24, -1.18, 1.78], ["Hf", 2.43, 0.36, -2.14], ["Zr", -2.18, 2.49, 0.46], ["Hf", -2.62, 0.35, -2.14], ["Zr", -2.16, -2.59, 0.44], ["Zr", -0.43, -2.18, -2.58], ["Zr", 0.48, -2.18, 2.58], ["Hf", -1.74, 0.37, 3.06], ["O", -3.42, 0.99, -0.23], ["O", 1.3, 1.88, -2.9]]}}}, "notes": {"on all the methods": ["Charges from +1 to −3 were calculated, in a supercell of 72 atoms whose images lie 9.5 Å apart. There, at one mean-value k-point, away from Γ, VASP relaxed 99 defect structures with PBEsol, and then, with r²SCAN, the best at each charge that the defect held. A relaxation stops, often at its first step in the second functional, once it is predicted to gain under 4 meV more in the first or 8 meV in the second (16 after its first step), and that gain is counted. One that runs out of steps may have up to 50 meV left. The size correction (after Kumagai and Oba) uses a static permittivity of 16 to 21 by axis. Of the structures in PBEsol, 40 began from random distortions, at charges of +1, 0, −1 and −3, and 33 of these came to no usable end. Where PBEsol left other forms near the best there, the lowest few were relaxed in r²SCAN too. Last, three in PBEsol began from the best structure of a nearby charge. That stage found no clearly lower state that is counted.", "This Na has no valence electron left to give once the defect's charge is −3, so at −1 and +1 the further holes are on the host's atoms.", "Only the nearest neighbours are listed, so longer bonds may be left out.", "Every value leaves out spin–orbit coupling, which in r²SCAN hardly changes the host's gap.", "The host was relaxed with its symmetry kept. On a coarser k-mesh that both codes took, VASP's gap with the supercell's PAW files differs from our DFT code's in HSE06 by −0.027 eV (−0.5%), and in DD-RSH-CAM by −0.047 eV (−0.7%). The conduction-band bottom is set by our DFT code's gap, so depths below it from VASP's cells would change by as much against VASP's own.", "DD-RSH-CAM's share of exact exchange comes from the electronic permittivity in r²SCAN, and wasn't made self-consistent. Fitted to the screening in the random-phase approximation on r²SCAN's bands, its inverse range is 1.49 Å⁻¹.", "The search can still miss a lower structure. In 91 settled defects of a random sample, twelve further random starting structures at each charge that they held lowered the least energy at some Fermi level by over 0.1 eV in 11, in r²SCAN's first supercell. The median of those falls was 0.4 eV (17% of the gap), and the largest 1.9 eV. Counting unstable charges too, 27 of 424 states fell by over 0.1 eV. This record's values include no such further random structures.", "To scale any error here, 0.1 eV is 1.9% of this crystal's gap in HSE06. The tests and other runs of ours that the methods' notes cite mostly used earlier builds of the programs."], "on r²SCAN": ["Aligned by the mean electrostatic potential, HSE06's valence-band top lies 0.70 eV below r²SCAN's, and its conduction-band bottom 0.39 eV above r²SCAN's, whose gap is 4.29 eV with the supercell's settings. Unless it is said below, a deep level stays put while those edges move, so its depth changes by that edge's shift.", "With r²SCAN, VASP also relaxed the states that are stable or nearly so in a larger supercell, of 144 atoms whose images lie 12.4 Å apart, and corrected them likewise. That changed their energies by +0.04 eV at +1, +0.10 eV at −1, −0.15 eV at −2, 0.00 eV at −2 with the hole trapped and +0.07 eV at −3. The results include those changes, while the structures and the relaxation that follows a capture are the first cell's. Any other charge takes the change of the nearest one that was repeated without a trapped carrier. Counting from the valence-band top, the first cell alone gave (+1/−1) unsettled at 0.91 eV; (−1/−3) at 1.50 eV.", "The level (0/−1) isn't settled: at a charge of 0, its hole might trap itself in so polar a crystal, and no distortion that would trap it was calculated. Whatever that state's energy, the charges +1 and −1 cross 0.94 eV above the valence-band top and 4.44 eV below the conduction-band bottom, so the acceptor level is at least that deep. At the level (−2/−3) the hole is localised on a single O (one with 1 Hf, 1 Na and 1 Zr neighbours). Its energy is taken from the orbital that it empties, in the distorted cell with that orbital filled, since r²SCAN would spread it out, and moves with the valence-band top from r²SCAN to HSE06.", "At a charge of −3, it has 7 O at 2.19 to 2.47 Å, where Hf had 7 O at 2.04 to 2.25 Å. At a charge of −1, it has 7 O at 2.20 to 2.44 Å, where Hf had 7 O at 2.04 to 2.25 Å, and one O atom has moved 1.4 Å off its site, and two O have formed a bond of 1.49 Å. At a charge of +1, it has 5 O at 2.05 to 2.17 Å, where Hf had 7 O at 2.04 to 2.25 Å (of which 2 O are now 2.51 to 2.56 Å away), and lies 0.7 Å off the site, and one O atom has moved 1.4 Å off its site, and two O have formed a bond of 1.43 Å. At a charge of −2 the defect has the localised hole. 62% of its orbital is on one O, with 22% on another O nearby. The first O's bond to Zr, of 1.94 Å, lengthens by 0.13 Å, its bond to Hf, of 2.01 Å, lengthens by 0.08 Å, and its bond to Na, of 2.19 Å, lengthens by 0.12 Å. The O moves 0.22 Å relative to those neighbours.", "At a charge of −2 the defect can capture an electron from the conduction-band bottom, which frees 3.85 eV. The atoms then move, by 2.9 amu^½ Å in mass-weighted distance, and give 1.41 eV to phonons, so the emission peaks at 2.44 eV. Of that relaxation, 0.32 eV is the correction for the cell's size, mostly for the ions' polarisation beyond it. The motion and its forces are only those within the cell. By the forces that set off that motion, the phonons' mean energy is 59 meV, and so the Huang–Rhys factor is 24. That makes the band 0.68 eV wide at half its height in the cold, and 0.75 eV at 300 K. The two states' parabolas cross 1.1 eV up, which is the classical barrier to capture without light. Any error in HSE06's gap passes into these energies. Stiff modes rule the phonons' mean energy, so the Huang–Rhys factor is a lower bound. The electron is taken from its band's edge, though by this method it first traps itself in this crystal, by 0.17 eV, which would lower the zero-phonon line by as much. In our tests of an earlier version of this method in GaN, emission peaks were 0.15 to 0.9 eV too low, or 4 to 26% of its gap.", "These further numbers aren't settled. A state at a charge of 0 isn't counted, since this method can't put a further, loosely held hole on the same footing as the trapped first one. If it is counted, then by r²SCAN's own states, at +1, 0, −1, −2 and −3, without the trapped one, (+1/0) lies 0.54 eV above the valence-band top, and (0/−1) lies 1.34 eV above the valence-band top.", "By this method a hole also traps itself in the perfect crystal, by 0.35 eV, so no more than the rest of its depth binds it to the defect. Whether a charge more positive than 0 is stable isn't known, since that turns on an energy that this method can't give.", "These numbers aren't settled, and are only for information. The charges that came out stable are +1, −1, −2 and −3. With the Fermi level at the valence-band top, the formation energy came out at 4.11 eV at a charge of +1 and 5.89 eV or less at 0. A bound isn't a run's energy, but that of the next charge with a weakly bound carrier added. Counted from the valence-band top, the runs put the level (+1/−1) at 0.94 eV.", "O₂ is taken as no richer than at 1000 K and 1 bar, and all else is at 0 K. With the Fermi level less than 2.39 eV below the conduction-band bottom its energy is below zero, so it would form until it had pushed the Fermi level back.", "The charge −2 is stable by only 0.05 eV, which is within this method's error, so it may not be stable at all. HSE06 often makes so wide a gap too narrow, by a few tenths of an eV or, in the widest, by over 2 eV, so levels may lie further from one edge or both than is given, and one just inside the true gap may be missed. The edges' error also passes into the formation energies of charged states, and of those with a shallow or localised carrier.", "The chemical potentials rest on energies at 0 K in r²SCAN, by our DFT code, of the elements, the host and any competing phases, each relaxed within its symmetry and searched for lower magnetic states in small cells. Those phases were picked from lists of known and predicted crystals by earlier calculations and learned potentials' estimates, so one may have been missed. Unmeasured cells that seem to be only the host with a little of the guest weren't counted.", "The potentials depend on a compound of which our lists have no measured structure. If it isn't really so stable, the defect would usually cost less.", "Between the charges +1 and −1 this Na's Bader charge changes by only 0.01 e, so the carriers that make that difference probably lie mostly on the host's atoms.", "Between the charges −1 and −3 this Na's Bader charge changes by only 0.01 e, so the carriers that make that difference probably lie mostly on the host's atoms."], "on HSE06": ["Our DFT code then relaxed the perfect cell and seven of the defect's structures in HSE06, on the same lattice. The perfect cell's atoms moved by up to 0.02 Å, which gained 0.10 eV, and the defect's structures were given the same moves beforehand. The valence-band top and the gap of 5.45 eV are HSE06's by our DFT code for the crystal's own cell, whose atoms were relaxed likewise, but on a k-mesh and with its symmetry kept. That widened the gap by 0.07 eV.", "At each structure's end our DFT code searched for a lower electronic state, with the net spin free. The atoms were held in that search, so it can miss a state that is lower only once they have moved. For the states that count it found none more than 0.03 eV lower.", "At a charge of +1 the defect was also relaxed from this hybrid's state at a charge of 0, with a further hole put on another O nearby, which gave no clearly lower state with that hole trapped.", "With r²SCAN, VASP also relaxed the states that are stable or nearly so in a larger supercell, of 144 atoms whose images lie 12.4 Å apart, and corrected them likewise. That changed their energies by +0.04 eV at +1, +0.10 eV at −1, 0.00 eV at −2 and +0.07 eV at −3. HSE06 wasn't run in that cell, and its energies at those charges are given the same changes. Any other charge takes the change of the nearest one that was repeated without a trapped carrier. Where its own hole is spread and not trapped, that state takes the change of the one without it.", "As the Fermi level rises through the gap, the defect's charge goes from +1 to 0, then −1, then −3. (+1/0) lies 0.77 eV above the valence-band top and 4.68 eV below the conduction-band bottom. (0/−1) lies 1.46 eV above the valence-band top and 3.99 eV below the conduction-band bottom. (−1/−3) lies 1.66 eV above the valence-band top and 3.79 eV below the conduction-band bottom. It takes more than one electron at once (negative U), and there the charge −2 lies 0.28 eV higher.", "Counting from the valence-band top, the study from r²SCAN's energies, in HSE06's gap of 5.38 eV on r²SCAN's structure, has (+1/−1) unsettled at 0.94 eV; (−1/−2) at 1.44 eV; (−2/−3) at 1.53 eV. That study's energy at a charge of −2 isn't plain r²SCAN's, whose self-interaction tends to spread a carrier. The trapped hole's energy is taken from its orbital, as calculated in the same structure without that carrier. Not all of that study's levels are settled.", "At a charge of −3, it has 7 O at 2.19 to 2.47 Å, where Hf had 7 O at 2.05 to 2.25 Å. At a charge of −1, it has 7 O at 2.20 to 2.45 Å, where Hf had 7 O at 2.05 to 2.25 Å, and one O atom has moved 1.4 Å off its site, and two O have formed a bond of 1.46 Å. At a charge of 0, with one unpaired electron and 87% of the atoms' spin on two O, it has 7 O at 2.15 to 2.42 Å, where Hf had 7 O at 2.05 to 2.25 Å, and lies 0.3 Å off the site, and one O atom has moved 1.1 Å off its site, and two O have formed a bond of 1.30 Å. At a charge of +1, it has 5 O at 2.05 to 2.18 Å, where Hf had 7 O at 2.05 to 2.25 Å (of which 2 O are now 2.50 to 2.53 Å away), and lies 0.7 Å off the site, and one O atom has moved 1.4 Å off its site, and two O have formed a bond of 1.38 Å.", "The defect's own relaxation in HSE06 gained 0.14 eV at +1, 0.12 eV at 0, 0.04 eV at −1, 0.01 eV at −2 and 0.01 eV at −3. With self-interaction taken out, the study in r²SCAN traps a hole 1.53 eV from the valence-band top, at a charge of −2. Methods can differ by half an eV or more on such a carrier, even on one structure.", "The following capture's numbers are only for information, and aren't settled, since one of its two states isn't counted as stable. At a charge of −1 the defect can capture an electron from the conduction-band bottom, which frees 3.51 eV. The atoms then move, by 8.4 amu^½ Å in mass-weighted distance, and give 3.71 eV to phonons, which is more than that, so it gives off no light. Of that relaxation, 0.26 eV is the correction for the cell's size, mostly for the ions' polarisation beyond it. The motion and its forces are only those within the cell. Any error in HSE06's gap passes into these energies. So this capture's relaxation may include a step from one well to another, which one pair of parabolas doesn't describe, and no phonon energy, Huang–Rhys factor, barrier or width is given. This capture is at the level (−1/−2), 1.94 eV above the valence-band top and 3.51 eV below the conduction-band bottom. That isn't among the levels above, since the state at a charge of −2 misses being stable by 0.28 eV where it comes nearest. In that state, with one unpaired electron and 67% of the atoms' spin on one O, it has 7 O at 2.21 to 2.46 Å, where Hf had 7 O at 2.05 to 2.25 Å.", "HSE06 often makes so wide a gap too narrow, by a few tenths of an eV or, in the widest, by over 2 eV, so levels may lie further from one edge or both than is given, and one just inside the true gap may be missed.", "The search didn't go past a charge of +1, at which two O are bonded to each other. Such a state can often take a further hole, so a higher charge may be stable.", "The search can miss holes that are trapped on separate anions, and the hybrid was given a further start for them only where its notes say so, on one choice of atoms. So a state with several holes may lie lower than any here, by some tenths of an eV or more, which would move or add levels on the valence band's side."], "on DD-RSH-CAM": ["Our DFT code then relaxed the perfect cell and seven of the defect's structures in DD-RSH-CAM, on the same lattice. The perfect cell's atoms moved by up to 0.06 Å, which gained 0.20 eV, and the defect's structures were given the same moves beforehand. The valence-band top and the gap of 6.53 eV are DD-RSH-CAM's by our DFT code for the crystal's own cell, whose atoms were relaxed likewise, but on a k-mesh and with its symmetry kept. That widened the gap by 0.14 eV. DD-RSH-CAM's share of exact exchange falls from 100% at short range to 21% at long range, which is the inverse of the crystal's electronic permittivity, and is half way between at 0.3 Å. Where a band edge is made of d levels whose shell isn't full, DD-RSH-CAM's gap can be far too wide: by 1 to 3 eV in the monoxides from MnO to NiO (Liu et al., 2020, J. Phys.: Condens. Matter 32, 015502). In our tests it is 0.7 eV too wide in TiO₂, whose shell is empty, and in LiCoO₂, whose cobalt has no moment, it is 6.5 eV where HSE06 gives 4.2.", "At each structure's end our DFT code searched for a lower electronic state, with the net spin free. The atoms were held in that search, so it can miss a state that is lower only once they have moved. For the states that count it found none more than 0.03 eV lower.", "At a charge of +1 the defect was also relaxed from this hybrid's state at a charge of 0, with a further hole put on another O nearby, which gave no clearly lower state with that hole trapped.", "With r²SCAN, VASP also relaxed the states that are stable or nearly so in a larger supercell, of 144 atoms whose images lie 12.4 Å apart, and corrected them likewise. That changed their energies by +0.04 eV at +1, +0.10 eV at −1, 0.00 eV at −2 and +0.07 eV at −3. DD-RSH-CAM wasn't run in that cell, and its energies at those charges are given the same changes. Any other charge takes the change of the nearest one that was repeated without a trapped carrier. Where its own hole is spread and not trapped, that state takes the change of the one without it.", "As the Fermi level rises through the gap, the defect's charge goes from +1 to 0, then −1, then −3. (+1/0) lies 1.50 eV above the valence-band top and 5.03 eV below the conduction-band bottom. (0/−1) lies 2.26 eV above the valence-band top and 4.27 eV below the conduction-band bottom. (−1/−3) lies 2.36 eV above the valence-band top and 4.17 eV below the conduction-band bottom. It takes more than one electron at once (negative U), and there the charge −2 lies 0.15 eV higher.", "Counting from the valence-band top, the study from r²SCAN's energies, in HSE06's gap of 5.4 eV, has (+1/−1) unsettled at 0.94 eV; (−1/−2) at 1.44 eV; (−2/−3) at 1.53 eV. That study's energy at a charge of −2 isn't plain r²SCAN's, whose self-interaction tends to spread a carrier. The trapped hole's energy is taken from its orbital, as calculated in the same structure without that carrier. Not all of that study's levels are settled.", "At a charge of −3, it has 7 O at 2.20 to 2.48 Å, where Hf had 7 O at 2.05 to 2.26 Å. At a charge of −1, it has 7 O at 2.21 to 2.44 Å, where Hf had 7 O at 2.05 to 2.26 Å, and one O atom has moved 1.4 Å off its site, and two O have formed a bond of 1.44 Å. At a charge of 0, with one unpaired electron and 91% of the atoms' spin on two O, it has 7 O at 2.15 to 2.43 Å, where Hf had 7 O at 2.05 to 2.26 Å, and lies 0.3 Å off the site, and one O atom has moved 1.2 Å off its site, and two O have formed a bond of 1.29 Å. At a charge of +1, it has 5 O at 2.04 to 2.19 Å, where Hf had 7 O at 2.05 to 2.26 Å (of which 2 O are now 2.50 to 2.56 Å away), and lies 0.7 Å off the site, and one O atom has moved 1.5 Å off its site, and two O have formed a bond of 1.37 Å.", "The defect's own relaxation in DD-RSH-CAM gained 0.27 eV at +1, 0.18 eV at 0, 0.05 eV at −1, 0.95 eV at −2 and 0.01 eV at −3. With self-interaction taken out, the study in r²SCAN traps a hole 1.53 eV from the valence-band top, at a charge of −2. Methods can differ by half an eV or more on such a carrier, even on one structure.", "The following capture's numbers are only for information, and aren't settled, since one of its two states isn't counted as stable. At a charge of −1 the defect can capture an electron from the conduction-band bottom, which frees 4.02 eV. Its luminescence isn't settled, since a carrier has a wide orbital, which in so small a cell gains too much by exchange with itself, so these numbers are only for information. Of that relaxation, 0.26 eV is the correction for the cell's size, mostly for the ions' polarisation beyond it. The motion and its forces are only those within the cell. By the forces that set off that motion, the phonons' mean energy is 24 meV, and so the Huang–Rhys factor is 161. That makes the band 0.73 eV wide at half its height in the cold, and 1.10 eV at 300 K. The two states' parabolas cross 0.00 eV up, which is the classical barrier to capture without light. Any error in DD-RSH-CAM's gap passes into these energies. This capture is at the level (−1/−2), 2.51 eV above the valence-band top and 4.02 eV below the conduction-band bottom. That isn't among the levels above, since the state at a charge of −2 misses being stable by 0.15 eV where it comes nearest. In that state, with one unpaired electron and 87% of the atoms' spin on one O, it has 7 O at 2.19 to 2.50 Å, where Hf had 7 O at 2.05 to 2.26 Å.", "The search didn't go past a charge of +1, at which two O are bonded to each other. Such a state can often take a further hole, so a higher charge may be stable.", "The search can miss holes that are trapped on separate anions, and the hybrid was given a further start for them only where its notes say so, on one choice of atoms. So a state with several holes may lie lower than any here, by some tenths of an eV or more, which would move or add levels on the valence band's side."]}, "run_times": ["HSE06 single point, with a search for lower states, in our DFT code, 2 runs (72 atoms): 688 to 932 s each on 8 vCPUs (AMD EPYC, Intel Xeon).", "HSE06 relaxation, with a search for lower states, in our DFT code, 8 runs (72 atoms): 497 to 2,658 s each on 8 vCPUs (AMD EPYC, Intel Xeon).", "HSE06 band edges of the host in our DFT code (12 atoms): 26 s on 16 vCPUs (AMD EPYC).", "HSE06 relaxation of the host's own cell in our DFT code (12 atoms): 180 s on 8 vCPUs (Intel Xeon).", "HSE06 band edges of the host in our DFT code (12 atoms): 40 s on 8 vCPUs (AMD EPYC).", "DD-RSH-CAM single point, with a search for lower states, in our DFT code, 2 runs (72 atoms): 788 to 870 s each on 8 vCPUs (AMD EPYC).", "DD-RSH-CAM relaxation, with a search for lower states, in our DFT code, 8 runs (72 atoms): 976 to 4,912 s each on 8 vCPUs (AMD EPYC, Intel Xeon).", "DD-RSH-CAM band edges of the host in our DFT code (12 atoms): 32 s on 16 vCPUs (AMD EPYC).", "DD-RSH-CAM relaxation of the host's own cell in our DFT code (12 atoms): 278 s on 8 vCPUs (Intel Xeon).", "DD-RSH-CAM band edges of the host in our DFT code (12 atoms): 132 s on 8 vCPUs (AMD EPYC).", "HSE06 single point of a reference in our DFT code, 2 runs (1 to 2 atoms): 18 to 61 s each on 8 vCPUs (AMD EPYC).", "r²SCAN single point, with a search for lower states, in our DFT code, 5 runs (72 atoms): 55 to 125 s each on 8 vCPUs (AMD EPYC, Intel Xeon).", "r²SCAN single point of a reference in our DFT code, 2 runs (1 to 2 atoms): 4 to 7 s each on 8 vCPUs (AMD EPYC)."]}